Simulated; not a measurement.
{"material": "A free film of monoclinic (P2₁/c) HfO2 with (011) faces, 10 layers of cations thick, at its crystal's own lattice, bare", "series": ["A free film of monoclinic (P2₁/c) HfO2 with (011) faces, at its crystal's own lattice, bare. What changes is the thickness.", "A free film of a compound in the phase monoclinic (P2₁/c) with (011) faces, 10 layers of cations thick, at its crystal's own lattice, bare. What changes is the compound.", "A free film of HfO2 with faces that come from the fluorite cube's {110}, 10 layers of cations thick, at its crystal's own lattice, bare. What changes is the phase and its face."], "method": "Plane-wave PAW DFT in VASP 6.6.1, with static nuclei and a 600 eV cutoff, on a neutral periodic film of Hf20O40 with 14 Å of vacuum and a dipole correction. It was cut from the crystal's r²SCAN+rVV10 structure (indexed on a cell of 5.087, 5.183 and 5.249 Å at 90.0°, 99.3° and 90.0°), with a face of 5.087 × 7.377 Å at 83.4°. Energies are on a 3×1 k-mesh that is shifted off Γ. Levels are on a 2×2 one with Γ, which can miss a band's edge, and so are HSE06's energies, as differences from r²SCAN+rVV10's. One-shot HSE06 is HSE06's energy and levels on r²SCAN+rVV10's orbitals, without self-consistency. There is no vibrational energy, substrate or electrode. The learned potential PET-MAD, with an electrostatic term of ours, relaxed 408 arrangements of a face on 2 cuts of the crystal, with the inside held, and then 23 whole films. It also relaxed 7 starts made from the forms that like films take at another thickness or strain, in a smaller cell or in a like compound. With steps from PET-MAD, r²SCAN+rVV10 relaxed 1 structure. No larger cell was searched, and no other phase unless this film or a like one fell into it. Every atom was free, with no symmetry. The other functionals' values are single points on that structure and on its crystal's. By our own marks, a film keeps its phase if at most a twentieth of its middle layers' bonds break, as few are new, and as vectors they lie within 0.42 Å of the crystal's on average. A bond that moves by over 1.2 Å counts as broken.", "known_errors": ["r²SCAN+rVV10's bare surface energies, as means over Wulff shapes, against 17 measured on oxides, nearly all by calorimetry on powders: 28% off on average (our mark is 25%), and 7 are too large in size; the changes between them are 79% off (mark 50%), and 37 of 49 go the right way. This missed our marks. The measurements disagree too: monoclinic ZrO2 has 3.45 J/m² by its heat of solution (Radha et al., 2009), and 1.93 by that of adsorbing water (Drazin and Castro, 2015).", "r²SCAN+rVV10's shifts of the outer atoms, against 18 from diffraction on TiO2, Al2O3, MgO and ZnO: 64% off on average (our mark is 40%), and 12 are too large in size; 16 of 18 have the right sign. This missed our marks.", "The crystals' ionisation energies in HSE06, one-shot or self-consistent, against 9 from photoemission on oxides and GaN: 7% off on average (our mark is 10%), and 3 are too large in size; the changes between them are 71% off (mark 50%), and 24 of 27 go the right way. This missed our marks.", "A search with twice the effort, from another seed, found a lower form, by over 0.02 J/m², in 0 of 40 bare films that keep their phase. The largest gain was 0.00 J/m², or 0% of their mean surface energy.", "The records give the forms so found, but a film with no such start may have missed as much.", "In PBEsol, Quantum ESPRESSO's energies for each area differ from VASP's by 1.1% on average, in 82 of our bare films.", "On average over the 348 of our bare HfO2 films that had both, one-shot HSE06 differs from self-consistent HSE06 by 0.3% in the energy for each area, +0.05 eV (+0.6%) in the ionisation energy and +0.13 eV (+2.5%) in the gap.", "Another code, our DFT code, with its own PAW files, puts the polar, antipolar and tetragonal crystals' r²SCAN+rVV10 energies over the monoclinic's within 2.1 meV per cation of VASP's, and within 3.5%."], "thickness_at_the_crystal's_density_nm": 1.83, "r²SCAN+rVV10_phase": "Of the 84 bonds that its middle has as cut, it has broken 0, and it has made 0 new. As vectors they lie 0.03 Å from the crystal's. The coordination there is 6.8. So it keeps its phase.", "energies": {"about": "The film's energy over that of its crystal, for the area of its two faces, so it's their mean.", "surface_energy_J_per_m2": {"r²SCAN+rVV10": 1.986, "r²SCAN": 1.752, "PBEsol": 1.635, "LDA": 1.834, "one-shot HSE06": 1.615, "spread_as_percent_of_the_main_value": 19}, "the_compound's_usual_phase": "monoclinic (P2₁/c)", "the_film's_energy_over_that_phase's_crystal_meV_per_cation": {"r²SCAN+rVV10": 461.9, "r²SCAN": 407.7, "PBEsol": 380.4, "LDA": 426.6, "one-shot HSE06": 375.7}}, "r²SCAN+rVV10_stress": {"about": "The film's stress beyond its crystal's, as the mean of its two faces. It's positive where a face would shrink, and x is along the cell's first axis.", "surface_stress_N_per_m": {"xx": -1.68, "yy": 2.07, "xy": 0.29}}, "levels_eV": {"the_top's_vacuum_over_the_bottom's": {"r²SCAN+rVV10": 0.0, "r²SCAN": 0.0, "PBEsol": 0.0, "LDA": 0.0}, "about_the_edges": "Against the vacuum beside each face. The film's own edges are its last filled and first empty levels, wherever in the film they lie. The crystal's edges are those of the bulk, placed by the mean potential at the middle layers' cations, so they leave out surface states and confinement.", "the_film's_own_edges": {"r²SCAN+rVV10": {"top": {"ionisation_energy": 6.34, "electron_affinity": 1.85}, "bottom": {"ionisation_energy": 6.34, "electron_affinity": 1.85}, "gap": 4.5}, "one-shot HSE06": {"top": {"ionisation_energy": 7.1, "electron_affinity": 1.6}, "bottom": {"ionisation_energy": 7.1, "electron_affinity": 1.6}, "gap": 5.5}}, "the_crystal's_edges": {"r²SCAN+rVV10": {"top": {"ionisation_energy": 6.36, "electron_affinity": 1.81}, "bottom": {"ionisation_energy": 6.36, "electron_affinity": 1.81}, "gap": 4.56}, "one-shot HSE06": {"top": {"ionisation_energy": 7.1, "electron_affinity": 1.35}, "bottom": {"ionisation_energy": 7.1, "electron_affinity": 1.35}, "gap": 5.75}}}, "r²SCAN+rVV10_structure": {"about": "Coordinations are Hoppe's effective ones, with their weighted bond lengths. An anion's charge is Bader's, with its hydrogens'. A face's anions are those down to 1.2 Å under its outer layer of cations.", "space_group_within_0.05_A": "P-1", "its_cut_leaves_two_like_faces": true, "the_crystal": {"coordination": 6.8, "bond_A": 2.125, "bader_charge_e": 2.65, "anions": ["4 O on 3 cations at 2.08 Å, -1.30 e", "4 O on 4 cations at 2.19 Å, -1.35 e"]}, "layers_of_cations_from_the_top": {"coordination": [5.3, 6.4, 6.8, 6.8, 6.8, 6.8, 6.8, 6.8, 6.4, 5.3], "bond_A": [2.062, 2.119, 2.123, 2.127, 2.125, 2.125, 2.127, 2.123, 2.119, 2.062], "bader_charge_e": [2.58, 2.64, 2.65, 2.65, 2.65, 2.65, 2.65, 2.65, 2.64, 2.58]}, "spacings_between_them_A": [1.255, 2.271, 1.481, 2.161, 1.508, 2.161, 1.481, 2.271, 1.255], "their_changes_from_the_crystal's_percent": [-17.6, 6.1, -2.8, 1.0, -1.0, 1.0, -2.8, 6.1, -17.6], "each_face's_anions_and_any_foreign_ones_inside": {"top": ["1 O on 2 cations at 1.97 Å, -1.22 e", "4 O on 3 cations at 2.11 Å, -1.32 e"], "bottom": ["1 O on 2 cations at 1.97 Å, -1.22 e", "4 O on 3 cations at 2.11 Å, -1.32 e"]}, "cell_A": [[5.087, 0.0, 0.0], [0.849, 7.328, 0.0], [0.0, 0.0, 31.0]], "fractional_positions": {"O": "0.1667 0.9923 0.7746; 0.7429 0.6255 0.7699; 0.6594 0.1476 0.7650; 0.1546 0.3530 0.7415; 0.3136 0.6653 0.7337; 0.8266 0.8665 0.7073; 0.7144 0.3822 0.7024; 0.3526 0.0057 0.6979; 0.2277 0.4956 0.6567; 0.8627 0.1251 0.6514; 0.7567 0.6415 0.6467; 0.2583 0.8414 0.6191; 0.4088 0.1619 0.6165; 0.9055 0.3641 0.5893; 0.8024 0.8813 0.5854; 0.4323 0.5047 0.5800; 0.3135 0.9982 0.5380; 0.9463 0.6226 0.5328; 0.8418 0.1403 0.5285; 0.3403 0.3415 0.5008; 0.4910 0.6623 0.4992; 0.9895 0.8635 0.4715; 0.8851 0.3811 0.4672; 0.5178 0.0055 0.4620; 0.3989 0.4991 0.4199; 0.0288 0.1224 0.4146; 0.9257 0.6397 0.4107; 0.4225 0.8420 0.3834; 0.5729 0.1624 0.3810; 0.0745 0.3625 0.3533; 0.9687 0.8788 0.3486; 0.6035 0.5082 0.3433; 0.4789 0.9983 0.3021; 0.1171 0.6216 0.2976; 0.0049 0.1375 0.2927; 0.5181 0.3386 0.2662; 0.6768 0.6510 0.2586; 0.1721 0.8563 0.2350; 0.0885 0.3784 0.2301; 0.6648 0.0115 0.2254", "Hf": "0.5173 0.4188 0.7567; 0.5100 0.8854 0.7544; 0.9949 0.1179 0.7227; 0.9845 0.5922 0.7074; 0.5936 0.9213 0.6471; 0.5943 0.3758 0.6365; 0.0697 0.6269 0.5989; 0.0743 0.0852 0.5892; 0.6729 0.4186 0.5291; 0.6781 0.8778 0.5195; 0.1532 0.1259 0.4805; 0.1585 0.5852 0.4709; 0.7570 0.9186 0.4108; 0.7616 0.3770 0.4011; 0.2370 0.6281 0.3635; 0.2377 0.0826 0.3529; 0.8470 0.4117 0.2926; 0.8366 0.8861 0.2773; 0.3215 0.1186 0.2456; 0.3141 0.5851 0.2433"}}, "run_times": ["a crystal's r²SCAN+rVV10 relaxation in VASP, with steps from PET-MAD (12 atoms): 473 s on 16 vCPUs (AMD EPYC).", "a search of the faces with the learned potential PET-MAD, 3 runs (60 atoms): 91 to 190 s each on 16 vCPUs (AMD EPYC, Intel Xeon).", "a film's r²SCAN+rVV10 relaxation in VASP, with steps from PET-MAD (60 atoms): 618 s on 16 vCPUs (AMD EPYC).", "relaxations with the learned potential PET-MAD, 3 runs (60 atoms): 23 to 52 s each on 8 vCPUs (AMD EPYC).", "a film's single points in VASP, in r²SCAN+rVV10, r²SCAN, PBEsol and the LDA, with Bader's charges by critic2 (60 atoms): 1,186 s on 16 vCPUs (AMD EPYC).", "a film's one-shot HSE06 single point in VASP, after one in r²SCAN+rVV10 (60 atoms): 1,012 s on 16 vCPUs (AMD EPYC).", "a crystal's single points in VASP, in r²SCAN+rVV10, r²SCAN, PBEsol and the LDA, with Bader's charges by critic2 (12 atoms): 224 s on 8 vCPUs (AMD EPYC).", "a crystal's one-shot HSE06 single point in VASP, after one in r²SCAN+rVV10, 2 runs (12 atoms): 135 to 172 s each on 8 vCPUs (AMD EPYC).", "a crystal's single points in VASP, in r²SCAN+rVV10, r²SCAN, PBEsol and the LDA, with Bader's charges by critic2 (12 atoms): 176 s on 16 vCPUs (AMD EPYC)."]}